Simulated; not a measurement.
{"formula": "Ba2NiSb2", "space_group": "C2/m", "property": "relaxed structure and formation energy", "method": {"name": "r²SCAN+rVV10", "program": "dft"}, "notes": ["A learned potential took the relaxation's first steps, and DFT finished it. No distortion of lower symmetry was looked for, except any that an order of spins or orbitals brings, so the crystal may be unstable against one.", "The values with spin–orbit coupling rest on a further run, with no atom moved. All the others leave it out.", "The hull is built from a list of measured and predicted phases of these elements, in the same method. Most of those were relaxed by a learned potential and then loosely by DFT, which in a few left the potential's cell as it was.", "In our tests the cohesive energies of 22 transition metals missed by 0.4 eV per atom on average, and a compound carries its elements' errors in proportion.", "The states at the Fermi level are averaged over about 0.1 eV.", "A label such as Ba1 counts that element's sites, in the structure's order.", "The formation energy is relative to bcc Ba, ferromagnetic fcc Ni and rhombohedral Sb.", "Our list of phases has no other structure of this formula, so none was compared."], "structure": {"cell": {"a": 12.616, "b": 4.414, "c": 12.167, "beta": 108.21}, "sites": [["Ba", "4i", 0.0845, 0, 0.4004], ["Ba", "4i", 0.3111, 0, 0.8673], ["Ni", "4i", 0.4265, 0, 0.1838], ["Sb", "4i", 0.0449, 0, 0.899], ["Sb", "4i", 0.3478, 0, 0.3472]], "relaxed_in": "r²SCAN+rVV10", "before_relaxation": {"source": "a guess, made by putting other elements into a known structure and scaling its cell", "space_group": "C2/m", "cell": {"a": 12.673, "b": 4.47, "c": 12.366, "beta": 109.62}, "sites": [["Ba", "4i", 0.079, 0, 0.3939], ["Ba", "4i", 0.3076, 0, 0.863], ["Ni", "4i", 0.4272, 0, 0.1903], ["Sb", "4i", 0.0486, 0, 0.908], ["Sb", "4i", 0.3429, 0, 0.3554]]}}, "values": {"formation_energy_eV_per_atom": -0.903, "energy_above_hull_meV_per_atom": 89, "cohesive_energy_eV_per_atom": 3.89, "band_gap_eV": 0.0, "states_at_fermi_level_per_eV_per_atom": 0.6, "unenhanced_sommerfeld_coefficient_mJ_per_K2_per_mol_of_atoms": 1.43, "density_g_per_cm3": 5.95, "volume_Å3_per_atom": 32.18, "magnetic_order": "none", "formation_energy_with_spin_orbit_eV_per_atom": -0.905, "band_gap_with_spin_orbit_eV": 0.0, "states_at_fermi_level_with_spin_orbit_per_eV_per_atom": 0.61, "dimensions_of_bonding": 3, "is_polar": false, "nearest_neighbours_Å": {"Ni–Sb": 2.48, "Ba–Sb": 3.5}, "neighbours": {"Ba1": "6 Sb at 3.50 to 3.66 Å, 2 Ni at 3.54 Å and 1 Ba at 3.70 Å", "Ba2": "7 Sb (1 at 3.50, 2 at 3.53 and 4 at 3.61 Å) and 4 Ni (1 at 3.55, 2 at 3.62 and 1 at 3.67 Å)", "Ni": "3 Sb (1 at 2.48 and 2 at 2.50 Å) and 6 Ba at 3.54 to 3.67 Å", "Sb1": "2 Ni at 2.50 Å (124° apart), 1 Sb at 3.01 Å and 6 Ba (2 at 3.50 and 4 at 3.61 Å)", "Sb2": "1 Ni at 2.48 Å and 7 Ba at 3.53 to 3.66 Å"}, "lowest_mixture_of_other_formulas": [{"formula": "Ba5Sb4", "space_group": "Cmce", "share_of_atoms": 0.6, "formation_energy_eV_per_atom": -1.316, "structure_is_from": "the Materials Project"}, {"formula": "BaNi2Sb2", "space_group": "C2/m", "share_of_atoms": 0.333, "formation_energy_eV_per_atom": -0.608, "structure_is_by_analogy": true}, {"formula": "Ni", "share_of_atoms": 0.067}], "energy_above_that_mixture_meV_per_atom": 89}, "notes_on_the_results": {"notes": ["No lower state came from starting with parallel or opposed spins. The first, coarse run had moments, which died in the relaxation."], "on_the_method": {"known_error": "On compounds with a large volume per atom in our tests, it missed measured formation enthalpies by 0.06 eV per atom and volumes by 1.7% on average. Its competing phases and elements may have used any of our builds. Put on one zero, their energies agreed within 0.13 meV per atom in nine of ten, but about one magnetic run in fifty ended in another state."}}, "run_times": {"relaxation_and_ground_state": ["The learned potential PET-OMat, first guess at the structure, which DFT may not use (10 atoms): 8 s on 4 vCPUs (Intel Xeon).", "r²SCAN+rVV10 single point (10 atoms, 30 k-points, spin-polarised): 17 s on 4 vCPUs (AMD EPYC).", "r²SCAN+rVV10 single point, 12 runs: from 7 s (10 atoms, 135 k-points, light settings) to 27 s (20 atoms, 64 k-points, spin-polarised, light settings) on 16 vCPUs (AMD EPYC), summing to 3.0 min.", "r²SCAN+rVV10 relaxation, 2 runs (10 atoms, 135 k-points, spin-polarised, 5 steps): 28 to 33 s each on 16 vCPUs (AMD EPYC).", "r²SCAN+rVV10 single point with band energies (10 atoms, 150 k-points, bands at 218 k-points): 33 s on 16 vCPUs (AMD EPYC).", "r²SCAN+rVV10 single point with density of states (10 atoms, 100 k-points, 800-point k-mesh for the density of states): 19 s on 16 vCPUs (AMD EPYC).", "r²SCAN+rVV10+SOC single point with density of states (10 atoms, 100 k-points, 800-point k-mesh for the density of states): 52 s on 16 vCPUs (AMD EPYC).", "Together these used 93 vCPU-minutes."]}}